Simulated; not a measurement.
{"formula": "Ta2W2Ru", "space_group": "I4/mmm", "property": "Mössbauer parameters", "of": {"nucleus": "99Ru"}, "method": {"name": "r²SCAN", "program": "dft", "known_error": "In our tests its isomer shifts missed 11 measured ones by 0.06 mm/s on average, of a range of 1.9."}, "notes": ["The parameters are for atoms at rest. Velocities are for the γ ray of 89.4 keV. The coupling is eQVzz, for the excited level's tabulated quadrupole moment Q of +231 mb (Stone, IAEA, INDC(NDS)-0833, 2021).", "The isomer shift is against Ru metal, from the density at the nucleus by a straight line that is fitted to the measured shifts of 11 sites. Four of those are complex ions, which we calculated in salts of our own choice. We haven't compared this nucleus's calculated couplings with measured ones.", "Spin–orbit coupling is left out, which can move the gradients at and beside Ta and W. In our tests it moved some heavy elements' by next to nothing, and Bi's in Bi₂Se₃ by over half."], "structure": {"cell": {"a": 3.185, "c": 15.976}, "sites": [["Ta", "4e", 0, 0, 0.401], ["W", "4e", 0, 0, 0.2017], ["Ru", "2a", 0, 0, 0]], "relaxed_in": "r²SCAN", "starting_structure": "a calculated one from the Alexandria database"}, "values": {"sites": {"Ru": {"isomer_shift_mm_per_s": -0.02, "quadrupole_coupling_mm_per_s": -0.34, "Vzz_1e21_V_per_m2": -4.34, "asymmetry": 0, "Vzz_axis": "along c"}}}, "ground_state": {"method": "r²SCAN", "program": "dft", "energy_above_hull_meV_per_atom": 23, "magnetic_order": "none"}, "notes_on_the_results": {"notes": ["By Löwdin's projections, Ru's d orbitals hold 7.32 electrons, and dxy + dx²−y² − (dxz + dyz)/2 − dz² is +0.04, with z along the axis of Vzz. These counts move charge from anions to cations, so they compare only between sites with like neighbours, and to about 0.03 electron. A positive imbalance makes Vzz more positive, but uneven p orbitals, which aren't counted, often outweigh it."]}, "run_times": {"this_property": ["r²SCAN single point with electric field gradients, 2 runs (5 atoms): 17 s (2,304 k-points) and 30 s (5,400 k-points) on 4 vCPUs (AMD EPYC).", "r²SCAN single point (5 atoms, 1,024 k-points): 12 s on 4 vCPUs (AMD EPYC).", "Together these used 3.9 vCPU-minutes."]}}